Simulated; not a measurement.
{"series": "On ZnF₂(110), one Zn atom takes one OH after another", "what_changes": "their number", "about": "These values are gathered from the members' own records, and the series may have further members that aren't given here. A pair of members is compared in the methods that have both. The methods disagree on it if two put it in opposite orders, each by more than any stated margin, and it's otherwise too close to tell if one is within that margin. Signs are counted likewise. A percentage is null where the mean size is within the margin. Agreement between methods doesn't show that they're right.", "quantities": [{"quantity": "the energy to take up the last ligand from its acid, in eV", "methods_and_checks": ["A model of a step in thermal atomic layer etching. Materials and reagents are varied systematically, so this pair needn't be a known or workable etch. Each value is the energy of its equation's right side less the left, so a large positive one is a very unfavourable step. What isn't in square brackets is a gas. Each gas is the one written molecule, though some would condense or form dimers, as those of Al and Ga do strongly. Plane-wave PAW DFT, with no zero-point terms. Learned potentials proposed the structures, r²SCAN+rVV10 converged them, and any other method is a single point on those. RPBE has no dispersion term, so can put a state that dispersion binds, as it does a large adsorbed molecule, far too high. This sort missed our check against the temperatures at which chlorosilanes and TiCl₄ begin to etch fluoride powders, which tests only an order. Over 17 cases, the energy of an atom's whole removal from one flat face in r²SCAN+rVV10 put 28 of 38 like pairs (74%) in the measured order, where the mark was 75% and chance gives 50%. Those cases rest on seven slabs, and no other ligand or sort of surface was tested. With two or more ligands on the atom, one search alone can miss a far lower form. "], "members": [{"member": "1", "note": "[surface] + H₂O → [Zn with 1 OH] + HF.", "r²SCAN+rVV10": 0.05, "HSE06-D3(BJ)": 0.02, "rev-vdW-DF2": -0.03, "RPBE": 0.1, "ωB97M-V": 0.03}, {"member": "2", "note": "[Zn with 1 OH] + H₂O → [Zn with 2 OH] + HF.", "r²SCAN+rVV10": 0.14, "HSE06-D3(BJ)": 0.1, "rev-vdW-DF2": 0.1, "RPBE": 0.22, "ωB97M-V": 0.15}], "agreement": {"margin": 0.03, "all methods but RPBE": {"on_each_member's_sign": {"agree": 1, "disagree": 0, "too_close_to_tell": 1}, "on_each_pair's_order": {"agree": 1, "disagree": 0}}, "all methods": {"on_each_member's_sign": {"agree": 1, "disagree": 0, "too_close_to_tell": 1}, "on_each_pair's_order": {"agree": 1, "disagree": 0}}, "HSE06-D3(BJ) against r²SCAN+rVV10": {"on_each_member's_sign": {"agree": 1, "disagree": 0, "too_close_to_tell": 1}, "on_each_pair's_order": {"agree": 1, "disagree": 0}, "mean_difference": -0.035, "mean_absolute_difference_as_percent_of_the_mean_size": 36.8, "mean_absolute_difference_in_changes_between_members_as_percent_of_their_mean_size": 11.1}, "rev-vdW-DF2 against r²SCAN+rVV10": {"on_each_member's_sign": {"agree": 1, "disagree": 0, "too_close_to_tell": 1}, "on_each_pair's_order": {"agree": 1, "disagree": 0}, "mean_difference": -0.06, "mean_absolute_difference_as_percent_of_the_mean_size": 63.2, "mean_absolute_difference_in_changes_between_members_as_percent_of_their_mean_size": 44.4}, "ωB97M-V against r²SCAN+rVV10": {"on_each_member's_sign": {"agree": 1, "disagree": 0, "too_close_to_tell": 1}, "on_each_pair's_order": {"agree": 1, "disagree": 0}, "mean_difference": -0.005, "mean_absolute_difference_as_percent_of_the_mean_size": 15.8, "mean_absolute_difference_in_changes_between_members_as_percent_of_their_mean_size": 33.3}, "RPBE against r²SCAN+rVV10": {"on_each_member's_sign": {"agree": 2, "disagree": 0}, "on_each_pair's_order": {"agree": 1, "disagree": 0}, "mean_difference": 0.065, "mean_absolute_difference_as_percent_of_the_mean_size": 68.4, "mean_absolute_difference_in_changes_between_members_as_percent_of_their_mean_size": 33.3}}}, {"quantity": "the energy for the atom to leave with its ligands, in eV", "methods_and_checks": ["A model of a step in thermal atomic layer etching. Materials and reagents are varied systematically, so this pair needn't be a known or workable etch. Each value is the energy of its equation's right side less the left, so a large positive one is a very unfavourable step. What isn't in square brackets is a gas. Each gas is the one written molecule, though some would condense or form dimers, as those of Al and Ga do strongly. Plane-wave PAW DFT, with no zero-point terms. Learned potentials proposed the structures, r²SCAN+rVV10 converged them, and any other method is a single point on those. RPBE has no dispersion term, so can put a state that dispersion binds, as it does a large adsorbed molecule, far too high. This sort missed our check against the temperatures at which chlorosilanes and TiCl₄ begin to etch fluoride powders, which tests only an order. Over 17 cases, the energy of an atom's whole removal from one flat face in r²SCAN+rVV10 put 28 of 38 like pairs (74%) in the measured order, where the mark was 75% and chance gives 50%. Those cases rest on seven slabs, and no other ligand or sort of surface was tested. With two or more ligands on the atom, one search alone can miss a far lower form. "], "members": [{"member": "1", "note": "[Zn with 1 OH] → [vacancy] + ZnF(OH). In r²SCAN+rVV10 the vacancy can heal by 0.7 eV.", "r²SCAN+rVV10": 4.27, "HSE06-D3(BJ)": 3.85, "rev-vdW-DF2": 3.38, "RPBE": 2.02, "ωB97M-V": 4.12}, {"member": "2", "note": "[Zn with 2 OH] → [vacancy] + Zn(OH)₂. In r²SCAN+rVV10 the vacancy can heal by 0.7 eV.", "r²SCAN+rVV10": 4.46, "HSE06-D3(BJ)": 4.07, "rev-vdW-DF2": 3.58, "RPBE": 2.13, "ωB97M-V": 4.31}], "agreement": {"margin": 0.03, "all methods but RPBE": {"on_each_member's_sign": {"agree": 2, "disagree": 0}, "on_each_pair's_order": {"agree": 1, "disagree": 0}}, "all methods": {"on_each_member's_sign": {"agree": 2, "disagree": 0}, "on_each_pair's_order": {"agree": 1, "disagree": 0}}, "HSE06-D3(BJ) against r²SCAN+rVV10": {"on_each_member's_sign": {"agree": 2, "disagree": 0}, "on_each_pair's_order": {"agree": 1, "disagree": 0}, "mean_difference": -0.405, "mean_absolute_difference_as_percent_of_the_mean_size": 9.3, "mean_absolute_difference_in_changes_between_members_as_percent_of_their_mean_size": 15.8}, "rev-vdW-DF2 against r²SCAN+rVV10": {"on_each_member's_sign": {"agree": 2, "disagree": 0}, "on_each_pair's_order": {"agree": 1, "disagree": 0}, "mean_difference": -0.885, "mean_absolute_difference_as_percent_of_the_mean_size": 20.3, "mean_absolute_difference_in_changes_between_members_as_percent_of_their_mean_size": 5.3}, "ωB97M-V against r²SCAN+rVV10": {"on_each_member's_sign": {"agree": 2, "disagree": 0}, "on_each_pair's_order": {"agree": 1, "disagree": 0}, "mean_difference": -0.15, "mean_absolute_difference_as_percent_of_the_mean_size": 3.4, "mean_absolute_difference_in_changes_between_members_as_percent_of_their_mean_size": 0.0}, "RPBE against r²SCAN+rVV10": {"on_each_member's_sign": {"agree": 2, "disagree": 0}, "on_each_pair's_order": {"agree": 1, "disagree": 0}, "mean_difference": -2.29, "mean_absolute_difference_as_percent_of_the_mean_size": 52.5, "mean_absolute_difference_in_changes_between_members_as_percent_of_their_mean_size": 42.1}}}, {"quantity": "the energy of the whole removal from this site, in eV", "methods_and_checks": ["A model of a step in thermal atomic layer etching. Materials and reagents are varied systematically, so this pair needn't be a known or workable etch. Each value is the energy of its equation's right side less the left, so a large positive one is a very unfavourable step. What isn't in square brackets is a gas. Each gas is the one written molecule, though some would condense or form dimers, as those of Al and Ga do strongly. Plane-wave PAW DFT, with no zero-point terms. Learned potentials proposed the structures, r²SCAN+rVV10 converged them, and any other method is a single point on those. RPBE has no dispersion term, so can put a state that dispersion binds, as it does a large adsorbed molecule, far too high. This sort missed our check against the temperatures at which chlorosilanes and TiCl₄ begin to etch fluoride powders, which tests only an order. Over 17 cases, the energy of an atom's whole removal from one flat face in r²SCAN+rVV10 put 28 of 38 like pairs (74%) in the measured order, where the mark was 75% and chance gives 50%. Those cases rest on seven slabs, and no other ligand or sort of surface was tested. With two or more ligands on the atom, one search alone can miss a far lower form. "], "members": [{"member": "1", "note": "[surface] + H₂O → [vacancy] + ZnF(OH) + HF. In r²SCAN+rVV10 the vacancy can heal by 0.7 eV.", "r²SCAN+rVV10": 4.31, "HSE06-D3(BJ)": 3.87, "rev-vdW-DF2": 3.35, "RPBE": 2.12, "ωB97M-V": 4.15}, {"member": "2", "note": "[surface] + 2 H₂O → [vacancy] + Zn(OH)₂ + 2 HF. In r²SCAN+rVV10 the vacancy can heal by 0.7 eV.", "r²SCAN+rVV10": 4.65, "HSE06-D3(BJ)": 4.19, "rev-vdW-DF2": 3.66, "RPBE": 2.45, "ωB97M-V": 4.49}], "agreement": {"margin": 0.03, "all methods but RPBE": {"on_each_member's_sign": {"agree": 2, "disagree": 0}, "on_each_pair's_order": {"agree": 1, "disagree": 0}}, "all methods": {"on_each_member's_sign": {"agree": 2, "disagree": 0}, "on_each_pair's_order": {"agree": 1, "disagree": 0}}, "HSE06-D3(BJ) against r²SCAN+rVV10": {"on_each_member's_sign": {"agree": 2, "disagree": 0}, "on_each_pair's_order": {"agree": 1, "disagree": 0}, "mean_difference": -0.45, "mean_absolute_difference_as_percent_of_the_mean_size": 10.0, "mean_absolute_difference_in_changes_between_members_as_percent_of_their_mean_size": 5.9}, "rev-vdW-DF2 against r²SCAN+rVV10": {"on_each_member's_sign": {"agree": 2, "disagree": 0}, "on_each_pair's_order": {"agree": 1, "disagree": 0}, "mean_difference": -0.975, "mean_absolute_difference_as_percent_of_the_mean_size": 21.8, "mean_absolute_difference_in_changes_between_members_as_percent_of_their_mean_size": 8.8}, "ωB97M-V against r²SCAN+rVV10": {"on_each_member's_sign": {"agree": 2, "disagree": 0}, "on_each_pair's_order": {"agree": 1, "disagree": 0}, "mean_difference": -0.16, "mean_absolute_difference_as_percent_of_the_mean_size": 3.6, "mean_absolute_difference_in_changes_between_members_as_percent_of_their_mean_size": 0.0}, "RPBE against r²SCAN+rVV10": {"on_each_member's_sign": {"agree": 2, "disagree": 0}, "on_each_pair's_order": {"agree": 1, "disagree": 0}, "mean_difference": -2.19, "mean_absolute_difference_as_percent_of_the_mean_size": 49.0, "mean_absolute_difference_in_changes_between_members_as_percent_of_their_mean_size": 2.9}}}, {"quantity": "the energy of the whole removal from the bulk crystal, in eV", "methods_and_checks": ["A model of a step in thermal atomic layer etching. Materials and reagents are varied systematically, so this pair needn't be a known or workable etch. Each value is the energy of its equation's right side less the left, so a large positive one is a very unfavourable step. What isn't in square brackets is a gas. Each gas is the one written molecule, though some would condense or form dimers, as those of Al and Ga do strongly. Plane-wave PAW DFT, with no zero-point terms. Learned potentials proposed the structures, r²SCAN+rVV10 converged them, and any other method is a single point on those. RPBE has no dispersion term, so can put a state that dispersion binds, as it does a large adsorbed molecule, far too high. This sort missed our check against the temperatures at which chlorosilanes and TiCl₄ begin to etch fluoride powders, which tests only an order. Over 17 cases, the energy of an atom's whole removal from one flat face in r²SCAN+rVV10 put 28 of 38 like pairs (74%) in the measured order, where the mark was 75% and chance gives 50%. Those cases rest on seven slabs, and no other ligand or sort of surface was tested. With two or more ligands on the atom, one search alone can miss a far lower form. "], "members": [{"member": "1", "note": "[Zn's share of the crystal] + H₂O → ZnF(OH) + HF.", "r²SCAN+rVV10": 3.14, "HSE06-D3(BJ)": 2.86, "rev-vdW-DF2": 2.43, "RPBE": 1.56, "ωB97M-V": 3.02}, {"member": "2", "note": "[Zn's share of the crystal] + 2 H₂O → Zn(OH)₂ + 2 HF.", "r²SCAN+rVV10": 3.47, "HSE06-D3(BJ)": 3.18, "rev-vdW-DF2": 2.73, "RPBE": 1.9, "ωB97M-V": 3.36}], "agreement": {"margin": 0.03, "all methods but RPBE": {"on_each_member's_sign": {"agree": 2, "disagree": 0}, "on_each_pair's_order": {"agree": 1, "disagree": 0}}, "all methods": {"on_each_member's_sign": {"agree": 2, "disagree": 0}, "on_each_pair's_order": {"agree": 1, "disagree": 0}}, "HSE06-D3(BJ) against r²SCAN+rVV10": {"on_each_member's_sign": {"agree": 2, "disagree": 0}, "on_each_pair's_order": {"agree": 1, "disagree": 0}, "mean_difference": -0.285, "mean_absolute_difference_as_percent_of_the_mean_size": 8.6, "mean_absolute_difference_in_changes_between_members_as_percent_of_their_mean_size": 3.0}, "rev-vdW-DF2 against r²SCAN+rVV10": {"on_each_member's_sign": {"agree": 2, "disagree": 0}, "on_each_pair's_order": {"agree": 1, "disagree": 0}, "mean_difference": -0.725, "mean_absolute_difference_as_percent_of_the_mean_size": 21.9, "mean_absolute_difference_in_changes_between_members_as_percent_of_their_mean_size": 9.1}, "ωB97M-V against r²SCAN+rVV10": {"on_each_member's_sign": {"agree": 2, "disagree": 0}, "on_each_pair's_order": {"agree": 1, "disagree": 0}, "mean_difference": -0.115, "mean_absolute_difference_as_percent_of_the_mean_size": 3.5, "mean_absolute_difference_in_changes_between_members_as_percent_of_their_mean_size": 3.0}, "RPBE against r²SCAN+rVV10": {"on_each_member's_sign": {"agree": 2, "disagree": 0}, "on_each_pair's_order": {"agree": 1, "disagree": 0}, "mean_difference": -1.58, "mean_absolute_difference_as_percent_of_the_mean_size": 47.7, "mean_absolute_difference_in_changes_between_members_as_percent_of_their_mean_size": 3.0}}}]}